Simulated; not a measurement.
{"formula": "CoTe6O13", "space_group": "P-1", "property": "band gap and magnetic moments under pressure", "method": {"name": "r²SCAN+U (U = 2.3 eV on Co), from cells of slightly less and more volume with the shape and atoms relaxed, at 0 K", "program": "dft", "known_error": "In our tests of r²SCAN on nine mostly stiff crystals without moments, the gap's dE/d ln V was on average 1.0 eV from the measured one and its dE/dP 7 meV per GPa, though a soft crystal's error per GPa can be many times that, and those tests say nothing of a magnet's slopes."}, "notes": ["The slopes leave out spin–orbit coupling, which can change them.", "The remaining notes are on the crystal's structure and ground state.", "The crystal's structure is within 0.1 Å of space group R-3.", "In our tests on oxides, the gap in r²SCAN with a U missed measured ones by 0.5 eV on average, and was about as often too wide as too narrow.", "r²SCAN+U can choose the wrong magnetic order, or give one to a crystal that really has none.", "With a U, an order of the d orbitals can distort a crystal far more than it really does."], "caution": "Some of these results are doubtful; see the notes after them.", "values": {"gap_slope_with_pressure_meV_per_GPa": -1.6, "gap_slope_with_log_volume_eV": 0.08, "least_direct_gap_slope_with_log_volume_eV": 0.18, "log_moment_slope_with_log_volume": 0.01, "hydrostatic_bulk_modulus_GPa": 48.1}, "structure": {"cell": {"a": 8.655, "b": 8.704, "c": 8.712, "alpha": 71.67, "beta": 71.95, "gamma": 71.95}, "sites": [["Co", "2i", 0.2429, 0.2452, 0.2425], ["Te", "2i", 0.03, 0.9204, 0.3236], ["Te", "2i", 0.0779, 0.6768, 0.9721], ["Te", "2i", 0.1683, 0.4857, 0.5584], ["Te", "2i", 0.3252, 0.0276, 0.9213], ["Te", "2i", 0.4383, 0.836, 0.5118], ["Te", "2i", 0.4873, 0.5578, 0.1672], ["O", "2i", 0.0468, 0.3805, 0.1331], ["O", "2i", 0.1031, 0.422, 0.3972], ["O", "2i", 0.1117, 0.8754, 0.8018], ["O", "2i", 0.1257, 0.1981, 0.8873], ["O", "2i", 0.1372, 0.0432, 0.3803], ["O", "2i", 0.1975, 0.6992, 0.4466], ["O", "2i", 0.1985, 0.8859, 0.1252], ["O", "2i", 0.2988, 0.5544, 0.804], ["O", "2i", 0.3821, 0.1329, 0.0449], ["O", "2i", 0.3973, 0.1033, 0.4216], ["O", "2i", 0.4134, 0.4118, 0.4122], ["O", "2i", 0.4209, 0.3969, 0.1033], ["O", "2i", 0.448, 0.195, 0.6997]], "relaxed_in": "r²SCAN+U (U = 2.3 eV on Co)", "starting_structure": "a measured one from the Crystallography Open Database"}, "ground_state": {"method": "r²SCAN+U", "program": "dft", "energy_above_hull_meV_per_atom": 6, "band_gap_eV": 3.21, "band_gap_with_spin_orbit_eV": 3.15, "magnetic_order": "antiferromagnetic"}, "notes_on_the_results": {"notes": ["With 2% less and more volume (steps of 0.02 in ln V), and the shape and atoms relaxed, in the same magnetic order, the pressure changes by +1.03 and −0.89 GPa, which is a bulk modulus of 48.1 GPa. Each 1% of volume changes a by 0.33%, b by 0.33% and c by 0.35%, and the angles too.", "The r²SCAN+U gap changes by −4 meV when squeezed and by 0 meV when stretched, so dE/d ln V is 0.08 eV and dE/dP is −1.6 meV per GPa. The two sides differ, so that slope is rough.", "The least direct gap changes by −6 meV when squeezed and by +1 meV when stretched, so its dE/d ln V is 0.18 eV and its dE/dP is −3.8 meV per GPa. The two sides differ, so that slope is rough.", "The integral of the spin density's size, which is 0.15 μB per atom, changes by −0.03% when squeezed and by +0.03% when stretched, so d ln m/d ln V is 0.01.", "A slope of under 1 eV in the volume is within the method's error, so even its sign is unsure.", "The remaining notes are on the crystal's structure and ground state.", "The crystal's relaxation began in space group R-3 with 40 atoms in the primitive cell, and didn't keep that symmetry."]}, "run_times": {"this_property": ["r²SCAN+U relaxation in a fixed cell, 9 runs (40 atoms, 80 k-points, spin-polarised): from 11 min (4 steps) to 28 min (7 steps) on 16 vCPUs (AMD EPYC), summing to 2.7 h.", "r²SCAN+U single point with band energies, 3 runs (40 atoms, 80 k-points, bands at 65 k-points, spin-polarised): 4.1 to 6.0 min each on 16 vCPUs (AMD EPYC), summing to 16 min.", "Together these used 47 vCPU-hours."]}}